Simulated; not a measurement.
{"formula": "MnF2", "space_group": "Pbcn", "property": "band gap and magnetic moments under pressure", "method": {"name": "r²SCAN+U (U = 1.7 eV on Mn), from cells of slightly less and more volume with the shape and atoms relaxed, at 0 K", "program": "dft", "known_error": "In our tests of r²SCAN on nine mostly stiff crystals without moments, the gap's dE/d ln V was on average 1.0 eV from the measured one and its dE/dP 7 meV per GPa, though a soft crystal's error per GPa can be many times that, and those tests say nothing of a magnet's slopes."}, "notes": ["The remaining notes are on the crystal's structure and ground state.", "In our tests on five chlorides and bromides, the gap in r²SCAN with a U was up to 1.5 eV too narrow. We have tested no fluoride, whose gap may be several eV too narrow.", "r²SCAN+U can choose the wrong magnetic order, or give one to a crystal that really has none."], "caution": "Some of these results are doubtful; see the notes after them.", "values": {"gap_slope_with_pressure_meV_per_GPa": -5.1, "gap_slope_with_log_volume_eV": 0.4, "least_direct_gap_slope_with_log_volume_eV": -0.14, "log_moment_slope_with_log_volume": 0.05, "hydrostatic_bulk_modulus_GPa": 79.2}, "measured": ["Measured on MnF2 (rutile, P42/mnm): bulk modulus 88.8 GPa (300 K, adiabatic, Hill average of single-crystal constants, pulse ultrasonic).", "Measured on MnF2 (rutile, P42/mnm): bulk modulus 88.3 GPa (single crystal, 293 K, from measured elastic constants, ultrasonic light diffraction).", "Measured on MnF2 (rutile, P42/mnm): bulk modulus 89.44 GPa (293 K, adiabatic, Hill average of single-crystal constants, pulse ultrasonic)."], "structure": {"cell": {"a": 4.956, "b": 5.817, "c": 5.364}, "sites": [["Mn", "4c", 0, 0.1708, 0.25], ["F", "8d", 0.2285, 0.1059, 0.5789]], "relaxed_in": "r²SCAN+U (U = 1.7 eV on Mn)", "starting_structure": "a calculated one from the Materials Project"}, "ground_state": {"method": "r²SCAN+U", "program": "dft", "energy_above_hull_meV_per_atom": 0, "band_gap_eV": 3.71, "magnetic_order": "antiferromagnetic"}, "notes_on_the_results": {"notes": ["With 2% less and more volume (steps of 0.02 in ln V), and the shape and atoms relaxed, in the same magnetic order, the pressure changes by +1.60 and −1.57 GPa, which is a bulk modulus of 79.2 GPa. Each 1% of volume changes a by 0.12%, b by 0.52% and c by 0.37%.", "The r²SCAN+U gap changes by −6 meV when squeezed and by +10 meV when stretched, so dE/d ln V is 0.40 eV and dE/dP is −5.1 meV per GPa.", "The least direct gap changes by +4 meV when squeezed and by −1 meV when stretched, so its dE/d ln V is −0.14 eV and its dE/dP is 1.8 meV per GPa. The two sides differ, so that slope is rough.", "The integral of the spin density's size, which is 1.62 μB per atom, changes by −0.09% when squeezed and by +0.10% when stretched, so d ln m/d ln V is 0.05.", "A slope of under 1 eV in the volume is within the method's error, so even its sign is unsure."]}, "run_times": {"this_property": ["r²SCAN+U relaxation in a fixed cell, 8 runs (12 atoms, 240 k-points, spin-polarised): from 15 s (2 steps) to 30 s (4 steps) on 16 vCPUs (AMD EPYC), summing to 2.9 min.", "r²SCAN+U single point with band energies, 3 runs (12 atoms, 240 k-points, bands at 73 k-points, spin-polarised): 12 to 14 s each on 16 vCPUs (AMD EPYC), summing to 38 s.", "Together these used 57 vCPU-minutes."]}}